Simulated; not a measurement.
{"formula": "Ti4NiRu", "space_group": "P4/mmm", "property": "optical response and colour of a metal", "method": {"name": "r²SCAN", "program": "dft", "known_error": "In our tests on 21 metals, its reflectance near 633 nm missed the measured one by 4 percentage points in the median, but by 19 to 28 in copper, TiN and AuAl₂, and in an earlier test by 38 in VN."}, "notes": ["The spectrum is that of independent particles, without local fields or spin–orbit coupling. The free electrons' damping isn't calculated, but taken as 0.1 eV. The transitions between bands are smeared by 0.1 eV, and their lifetimes, which would smooth peaks and dips, are left out.", "A reflectance is a flat surface's at normal incidence, and the colour is that of its mirror reflection in daylight. They and ε are means over polarisations. The film is free-standing and has that mean ε, and the sunlight is AM1.5G. The sphere is far smaller than the wavelength, and a value for a range is a mean over photon energy. The dip is the lowest clear local minimum from 390 to 750 nm, and its place is only rough.", "The lowest plasmon is taken as the first energy at which ε₁ rises through zero with an ε₂ under 2, or under 5 if that zero is sharp. The strongest peak of energy loss can lie far higher. Over 8 eV ε₁ often grazes zero, so the plasmon can be many eV wide, and another zero could have counted. Its energy hasn't been tested against measurement."], "values": {"unscreened_plasma_energy_of_free_electrons_eV": 4.05, "least_unscreened_plasma_energy_over_polarisations_eV": 3.02, "polarisation_of_plasmon_and_onset": "across c", "lowest_plasmon_eV": 11.52, "interband_onset_eV": null, "reflectance_percent": {"450 nm": 54, "550 nm": 57, "633 nm": 57, "650 nm": 57}, "permittivity_at_633_nm": {"ε1": 4.3, "ε2": 29}, "dip_in_reflectance": {"wavelength_nm": 390, "reflectance_percent": 53}, "interband_ε2": {"0.5 eV": 78, "0.75 eV": 47, "1 eV": 30, "1.25 eV": 30, "1.5 eV": 28, "2 eV": 28, "3 eV": 20, "5 eV": 10}, "colour_CIELAB": {"L*": 80, "a*": -2, "b*": 2, "C*": 3}, "sunlight_absorbed_by_an_opaque_piece_percent": 41, "daylight_through_a_10_nm_film_percent": 16, "width_of_hyperbolic_range_eV": 0.0, "absorption_of_a_small_sphere_in_water_um2_per_um3": {"400 to 700 nm": 11, "700 to 1350 nm": 4.5}, "mean_interband_ε2_from_800_to_2500_nm": 39}, "structure": {"cell": {"a": 3.044, "c": 9.584}, "sites": [["Ti", "2g", 0, 0, 0.3407], ["Ti", "2h", 0.5, 0.5, 0.1553], ["Ni", "1a", 0, 0, 0], ["Ru", "1d", 0.5, 0.5, 0.5]], "relaxed_in": "r²SCAN", "starting_structure": "a calculated one from the Alexandria database"}, "ground_state": {"method": "r²SCAN", "program": "dft", "energy_above_hull_meV_per_atom": 17, "magnetic_order": "none"}, "notes_on_the_results": {"notes": ["The free electrons' plasma energy is 4.05 eV (4.5 across c and 3.0 along c). The plasmon is given for light polarised across c, where the crystal conducts best. That polarisation's ε₁ first rises through zero at 1.01 eV, but with an ε₂ of 34 that is too damped to count as a plasmon. The lowest zero that is sharp, or has little loss, is the plasmon at 11.52 eV.", "For light polarised across c, the ε₂ of the transitions between bands is already over 1 at 0.3 eV, the lowest energy that is looked at, so no onset is given. A clear window, in which it stays under 1 just above the plasmon, is looked for only where the plasmon lies under 5 eV.", "At 633 nm, depending on the polarisation, it reflects 59% across c and 54% along c, a contrast of 4 points by the unrounded values.", "The absorption of a small sphere of it in water has no strong, clear peak between 0.5 and 5 eV, but rises to 43 μm² per μm³ by 5 eV. The sphere's plasmon needs ε₁ near −3.5 and a small ε₂.", "From 2.21 eV to 3.13 eV, ε₁ is negative for one polarisation and positive for another, and that is the widest of several such stretches. But to count as hyperbolic it has to be larger in size than ε₂ in both, and no such range is 0.05 eV wide. Within that stretch it comes nearest at 2.60 eV, where ε is −5.3 + 21i across c and 6.5 + 22i along c."]}, "run_times": {"this_property": ["r²SCAN single point with independent-particle optics (6 atoms, 726 k-points, 363-point k-mesh for the optics, 101 bands, k·p interpolation between the k-points): 52 s on 4 vCPUs (AMD EPYC)."]}}